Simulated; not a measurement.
{"formula": "ScPtGe", "space_group": "Pnma", "property": "optical response and colour of a metal", "method": {"name": "r²SCAN", "program": "dft", "known_error": "In our tests on 21 metals, its reflectance near 633 nm missed the measured one by 4 percentage points in the median, but by 19 to 28 in copper, TiN and AuAl₂, and in an earlier test by 38 in VN."}, "notes": ["The spectrum is that of independent particles, without local fields or spin–orbit coupling. The free electrons' damping isn't calculated, but taken as 0.1 eV. The transitions between bands are smeared by 0.1 eV, and their lifetimes, which would smooth peaks and dips, are left out.", "A reflectance is a flat surface's at normal incidence, and the colour is that of its mirror reflection in daylight. They and ε are means over polarisations. The film is free-standing and has that mean ε, and the sunlight is AM1.5G. The sphere is far smaller than the wavelength, and a value for a range is a mean over photon energy.", "The lowest plasmon is taken as the first energy at which ε₁ rises through zero with an ε₂ under 2, or under 5 if that zero is sharp. The strongest peak of energy loss can lie far higher. Over 8 eV ε₁ often grazes zero, so the plasmon can be many eV wide, and another zero could have counted. Its energy hasn't been tested against measurement."], "caution": "The crystal's structure or ground state is in some doubt; see the notes after the results.", "values": {"unscreened_plasma_energy_of_free_electrons_eV": 4.0, "least_unscreened_plasma_energy_over_polarisations_eV": 3.42, "polarisation_of_plasmon_and_onset": "along b", "lowest_plasmon_eV": 16.86, "interband_onset_eV": null, "reflectance_percent": {"450 nm": 43, "550 nm": 41, "633 nm": 44, "650 nm": 45}, "permittivity_at_633_nm": {"ε1": 2.5, "ε2": 13}, "interband_ε2": {"0.5 eV": 33, "0.75 eV": 21, "1 eV": 24, "1.25 eV": 22, "1.5 eV": 18, "2 eV": 12, "3 eV": 13, "5 eV": 9.9}, "colour_CIELAB": {"L*": 71, "a*": 2, "b*": -1, "C*": 2}, "sunlight_absorbed_by_an_opaque_piece_percent": 49, "daylight_through_a_10_nm_film_percent": 34, "width_of_hyperbolic_range_eV": 0.0, "absorption_of_a_small_sphere_in_water_um2_per_um3": {"400 to 700 nm": 14, "700 to 1350 nm": 7.2}, "mean_interband_ε2_from_800_to_2500_nm": 23}, "structure": {"cell": {"a": 6.64, "b": 4.219, "c": 7.435}, "sites": [["Sc", "4c", 0.0016, 0.25, 0.2038], ["Pt", "4c", 0.2943, 0.25, 0.9167], ["Ge", "4c", 0.1943, 0.25, 0.5927]], "relaxed_in": "r²SCAN", "starting_structure": "a calculated one from the Materials Project"}, "ground_state": {"method": "r²SCAN", "program": "dft", "energy_above_hull_meV_per_atom": 0, "magnetic_order": "none"}, "notes_on_the_results": {"notes": ["The free electrons' plasma energy is 4.00 eV (3.5 along a, 4.9 along b and 3.4 along c). The plasmon is given for light polarised along b, where the crystal conducts best. That polarisation's ε₁ first rises through zero at 1.56 eV, but with an ε₂ of 12 that is too damped to count as a plasmon. The lowest zero that is sharp, or has little loss, is the plasmon at 16.86 eV.", "For light polarised along b, the ε₂ of the transitions between bands is already over 1 at 0.3 eV, the lowest energy that is looked at, so no onset is given. A clear window, in which it stays under 1 just above the plasmon, is looked for only where the plasmon lies under 5 eV.", "At 633 nm, by axis, ε is −3.3 + 15i along a, 3.2 + 11i along b and 7.6 + 12i along c. Depending on the polarisation, it reflects 54% along a, 40% along b and 39% along c, a contrast of 15 points.", "The absorption of a small sphere of it in water has no strong, clear peak between 0.5 and 5 eV, but rises to 50 μm² per μm³ by 5 eV. The sphere's plasmon needs ε₁ near −3.5 and a small ε₂.", "From 0.74 eV to 1.56 eV, ε₁ is negative for one polarisation and positive for another, and that is the widest of several such stretches. But to count as hyperbolic it has to be larger in size than ε₂ in both, and no such range is 0.05 eV wide. Within that stretch it comes nearest at 1.15 eV, where ε is 14 + 30i along a, −10 + 21i along b and −4.9 + 22i along c.", "The remaining notes are on the crystal's structure and ground state.", "Learned potentials relaxed some other structures of this formula and put them higher, and DFT didn't calculate them, so one may still be lower."]}, "run_times": {"this_property": ["r²SCAN single point with independent-particle optics (12 atoms, 300 k-points, 102 empty bands): 42 min on 4 vCPUs (AMD EPYC)."]}}